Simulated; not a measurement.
{"formula": "FrUF6", "space_group": "R-3", "property": "magnetic ground state among collinear orders", "method": {"name": "r²SCAN+U (U = 1 eV on uranium)", "program": "dft", "known_error": "On oxides and halides of Ce and uranium we have tested it on only two measured magnets, which are too few to give its error."}, "notes": ["The moments are spins alone, and a site's is that within a sphere whose radius is about 0.4 of its atom's shortest bond.", "The values with spin–orbit coupling rest on a further run, with no atom moved and the spins started along c. All the others leave it out. A small change in an actinide's spin doesn't show that the coupling matters little.", "Rough estimates, from structures that learned potentials relaxed, put some other structures of this formula higher, and DFT didn't calculate them.", "Nearly all the compounds of Fr from which the hull is built are copies of like elements' compounds, so a missing competing phase is likelier than usual.", "The moments on uranium are the spins alone, without the orbital moment, which opposes the spin and is usually as large or larger. The real moments on uranium, and their order, may be quite different, or they may vanish.", "In our tests on UO₂, CeO₂ and CeF₃, the gap in r²SCAN+U was about 1 to 3 eV too narrow (against the measured gaps in Chen and Kaltsoyannis, J. Phys. Chem. C 126, 11426, 2022; Lukens et al., Chemical Science, 2023; and Itoh et al., Journal of Luminescence, 2009).", "With spin–orbit coupling a gap in r²SCAN+U is usually too narrow, so it needn't be nearer the real one than the gap without."], "caution": "Some of these results are doubtful; see the notes after them.", "values": {"magnetic_order": "ferromagnetic", "kind_of_order_is_decided_in_this_method": false, "net_moment_μB_per_formula_unit": 1.0, "magnetisation_T": 0.072, "site_moments_μB": {"U": 0.88}, "with_spin_orbit": {"sizes_of_spin_moments_μB": {"U": 0.82}, "net_spin_moment_μB_per_formula_unit": 0.94}, "without_it_on_the_same_k_points": {"sizes_of_spin_moments_μB": {"U": 0.88}, "net_spin_moment_μB_per_formula_unit": 1.0}, "list_of_orders": [{"order": "parallel spins", "energy_meV_per_magnetic_atom": 0}, {"order": "spins opposed in 1/3 of the U–U pairs at 5.48 Å", "energy_meV_per_magnetic_atom": 0.0}, {"order": "spins opposed in half of the U–U pairs at 5.48 Å", "energy_meV_per_magnetic_atom": 0.0}, {"order": "spins opposed in 2/3 of the U–U pairs at 5.48 Å", "energy_meV_per_magnetic_atom": 0.0}, {"order": "spins opposed in all of the U–U pairs at 5.48 Å", "energy_meV_per_magnetic_atom": 0.1}]}, "structure": {"cell": {"a": 8.142, "c": 8.466}, "sites": [["Fr", "3a", 0, 0, 0], ["U", "3b", 0, 0, 0.5], ["F", "18f", 0.0446, 0.2238, 0.6468]], "relaxed_in": "r²SCAN+U (U = 1 eV on uranium)", "starting_structure": "a guess, made by putting other elements into another crystal's structure, with its cell estimated from like compounds, by learned potentials and a fit to DFT's volumes"}, "ground_state": {"method": "r²SCAN+U", "program": "dft", "energy_above_hull_meV_per_atom": 0}, "notes_on_the_results": {"notes": ["By their coarse meshes of k-points, the list's energies can be several meV off.", "The lowest orders that were compared lie within 1 meV per magnetic atom of each other, so in this method the crystal would order only below about 10 K, if at all, unless other pairs of spins couple more strongly.", "The magnetic order is undecided, since the lowest states are too close to rank with confidence. One of them has opposed spins and no net moment, and the values are for another.", "This is the lowest state found from six collinear starts. The list's distances and energies, per U, are from rougher runs with fewer k-points, on the structure relaxed from parallel spins. With the full k-points, and relaxed only where that promised a gain, the best other state lies within 0.1 meV per U of it. The list leaves out the state without moments, which lies at +898.", "The electrons with a U may settle in several states, and this is the lowest that a search found in this cell."]}}